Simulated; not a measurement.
{"formula": "Cu2MnSiTe4", "space_group": "I-42m", "property": "magnetic ordering temperature, exchange couplings and magnons", "method": {"name": "r²SCAN+rVV10 fit to collinear orders' energies, with a classical Monte Carlo", "program": "The DFT code and UppASD 6.0.2", "known_error": "On insulators in our tests, it came within a quarter of the measured ordering temperature for 8 of 17, and was mostly too high."}, "notes": ["These values belong to the calculated collinear order, which may well not be the real one, and another order would have others.", "The couplings are from the energies of collinear orders, with the relaxed crystal held. 12 runs were made, in cells of up to 32 atoms. The k-meshes have 24 to 75 points.", "The Curie–Weiss temperature is much rougher than an ordering temperature, and can have the wrong sign where couplings compete.", "A coupling's neighbours are the number of such pairs that an atom of its first site has, on average.", "With the same couplings, quantum spins S would have mean-field and Curie–Weiss temperatures (S + 1)/S times as large as these classical ones.", "For Cr, Mn, Fe and Ni, r²SCAN's couplings are about 1.2 to 2.2 times too strong (judging by Alaei et al., arXiv:2504.15764). Classical spins order too low, which partly hides that in the temperature.", "The values leave out spin–orbit coupling.", "The remaining notes are on the crystal's structure and ground state.", "Without a U, the gap in r²SCAN+rVV10 of a compound with moments on an open d shell can be several times too narrow.", "With spin–orbit coupling a gap in r²SCAN+rVV10 is usually too narrow, so it needn't be nearer the real one than the gap without.", "r²SCAN+rVV10 can choose the wrong magnetic order, or give one to a crystal that really has none."], "caution": "Some of these results are doubtful; see the notes after them.", "values": {"neel_temperature_K": null, "mean_field_temperature_K": null, "curie_weiss_temperature_K": -51, "model_keeps_the_order": null, "magnon_bandwidth_meV": null, "mean_spins_with_what_they_induce_μB": {"Mn": 5.0}, "chief_couplings": [{"pair": "Mn–Mn", "distance_Å": 6.05, "neighbours": 4, "spins": "half opposed", "J_meV": -0.71}, {"pair": "Mn–Mn", "distance_Å": 7.26, "neighbours": 8, "spins": "half opposed", "J_meV": -0.58}, {"pair": "Mn–Mn", "distance_Å": 8.55, "neighbours": 4, "spins": "opposed", "J_meV": -1.41}]}, "structure": {"cell": {"a": 6.048, "c": 11.737}, "sites": [["Cu", "4d", 0, 0.5, 0.25], ["Mn", "2a", 0, 0, 0], ["Si", "2b", 0, 0, 0.5], ["Te", "8i", 0.2368, 0.2368, 0.3687]], "relaxed_in": "r²SCAN+rVV10", "starting_structure": "a calculated one from the Materials Project"}, "ground_state": {"method": "r²SCAN+rVV10", "program": "dft", "energy_above_hull_meV_per_atom": 23, "magnetic_order": "antiferromagnetic"}, "notes_on_the_results": {"notes": ["They are fitted to E = −Σ J e·e over pairs of unit vectors, so a positive J favours parallel spins. There are 3 couplings, out to 8.6 Å, which take in those of longer bonds. The fit misses the energies by 0.30 meV per spin, where those energies span 9.6 meV per spin. So large a misfit could hide weak couplings that matter, so the results are rough.", "All of one atom's couplings add up to: Mn +5.64 meV. In such a sum each counts as positive where it favours this order. In the model, parallel spins lie 9.4 meV per spin above this order, with the structure held.", "Cooled in UppASD, the model ends in a spiral or canted state, 0.19 meV per spin below this order. That gain is 6.4% of the cooled state's energy. In that state the Mn–Mn pairs at 7.26 Å that are parallel in this order have a mean cosine of −0.14, and the Mn–Mn pairs at 7.26 Å that are opposed in this order have a mean cosine of −0.19. The gain is under twice what the fit misses its own energies by, so it doesn't show which state is really lower.", "In a classical Monte Carlo (UppASD) the cooled state orders at 13 K, against 23 K in mean field. Since that state isn't the collinear order that was calculated, neither of its temperatures is given as a value. The order's stiffness depends on distant couplings, which stand in for all longer ones, so the Monte Carlo's figure is rough."]}, "run_times": {"this_property": ["r²SCAN+rVV10 single point, 12 runs (spin-polarised): from 17 s (16 atoms, 60 k-points) to 70 s (32 atoms, 24 k-points) on 16 vCPUs (AMD EPYC), summing to 6.4 min.", "UppASD, classical Heisenberg Monte Carlo temperature scan with the model's ground state (2 spins and 16 couplings per cell, supercells of some thousands of spins): 55 s on 16 vCPUs (AMD EPYC).", "Together these used 1.9 vCPU-hours."]}}